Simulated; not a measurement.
{"formula": "MnV2O4", "space_group": "F-43m", "property": "the elastic constants, and the bulk, shear and Young's moduli", "method": {"name": "small strains, starting from the crystal as relaxed in LDA", "program": "our DFT code", "run_in": "LDA", "as_run": ["Our DFT code strained the relaxed crystal, in LDA."], "by_quantity": ["elastic constant C₁₁, elastic constant C₁₂, elastic constant C₁₃, elastic constant C₃₃, elastic constant C₄₄, elastic constant C₆₆: LDA; in the listed cell's axes, as a mean over any domains of the calculated F-43m structure"], "in_general": "The cell is strained slightly along each independent direction, its atoms are relaxed, and the elastic constants are read from the stresses, in the ground state's own method and magnetic order. The moduli are Hill's means for a dense polycrystal at 0 K. They say how a perfect crystal gives at first, and nothing of when it yields or breaks. Our DFT code, VASP or ABINIT gives the forces and stresses, and our own scripts fit the constants to them. Outside our DFT code they also relax the atoms, and they correct VASP's stress for its cutoff.", "caveats": ["The ground state's runs didn't search the filling of the open d or f shell, so a state of lower energy, perhaps with a gap, may have been missed."]}, "notes": ["Our DFT code strained the relaxed crystal, in LDA."], "caution": "Some of these results are doubtful; see the notes after them.", "structure": {"cell": {"a": 8.17}, "sites": [["Mn", "4a", 0, 0, 0], ["Mn", "4c", 0.25, 0.25, 0.25], ["V", "16e", 0.617, 0.617, 0.617], ["O", "16e", 0.3798, 0.3798, 0.3798], ["O", "16e", 0.8625, 0.8625, 0.8625]], "relaxed_in": "LDA", "starting_structure": "a measured one from the Crystallography Open Database"}, "values": {"bulk_modulus_in_GPa": 212, "shear_modulus_in_GPa": 19, "Young's_modulus_in_GPa": 55}, "notes_on_the_results": {"notes": ["Elastic constants in GPa (atoms relaxed under strains of about 2%): C₁₁ = 244, C₁₂ = 196, C₄₄ = 16.2.", "A polycrystal, by Hill's mean: bulk modulus 212 GPa, shear modulus 18.9 GPa, Young's modulus 55.2 GPa, Poisson's ratio 0.46.", "The constants are rough, as the moments change abruptly under strain.", "A strain moves atoms by up to 0.07 Å, so a constant may depend on the strain's size."], "on_the_method": {"caveats": ["The constants are rough, as the moments change abruptly under strain."]}}, "run_times": {"this_calculation": ["Our DFT code, LDA relaxation in a fixed cell for the elastic constants, 3 runs (14 atoms, 12×12×12 k-mesh, spin-polarised): from 31 s (3 steps) to 14 min (12 steps) on 16 vCPUs, summing to 24 min.", "Our DFT code, LDA single point for the elastic constants (14 atoms, 12×12×12 k-mesh, spin-polarised): 25 s on 16 vCPUs (Intel Xeon).", "Together these used 6.6 vCPU-hours."]}}